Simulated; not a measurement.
{"material": "amorphous SiO₂/largely crystalline HfO₂ with an oxide layer of 75% Na and 25% Sn", "family": "dipole layers between amorphous silica and largely crystalline hafnia", "design": {"dopant": "Sn", "codopant": "Na", "share": 75}, "added_cations_1e14_per_cm2": {"Na": 5.44, "Sn": 1.81}, "method": "Learned potentials made this structure. NEP89 quenched the two films, and PET-MAD relaxed them, and then, with every mass set to 25 u, melted the middle of the stack at 5000 K, held it at 3200 K for 4.5 ps, cooled it to 1400 K in 9 ps and then to 100 K, and relaxed it. r²SCAN at 500 eV (PAW, Γ point, dipole correction) then relaxed it for up to 12 steps, towards 0.12 eV/Å. Atoms tagged 0 stayed where the potentials put them, and those tagged 2 moved as one body. The undoped stacks' and crystalline oxides' values were calculated beforehand in the DFT code, with the same PAW files. A threshold shift is the vacuum step of a blank, which is the same stack with a layer of HfO₂, less this stack's.", "check_against_measurements": "This method missed its check: for six elements, differences between mean shifts were 0.32 V off, where 0.25 was allowed and predicting no change gives 0.44. That supports a large change's direction, and not its size. The other quantities are unchecked. No measured shift was compared for Na. No measured shift was compared for Sn.", "limits": "There is no silicon channel, gate metal or fixed charge, and the layer was put at the interface by hand. The potentials have no explicit long-range electrostatics. PET-MAD's energies favour large dipoles more than r²SCAN's do, so it probably exaggerates differences between layers. The slab's free faces can set its gap. The melt's height is fixed by an assumed volume for each oxide, which the added thickness mostly repeats.", "note": "This is one small glass. Its step scatters from glass to glass by 0.6 to 1.2 V, depending on the layer, so only the mean of many is a prediction. A state's shares are as the DFT code divides it among the atoms, and another division would give other shares.", "zero_of_the_shifts": "The blank only adds HfO₂ to HfO₂, which should shift nothing, yet its vacuum step lies 0.26 ± 0.05 V from that of the stack with no layer, for an unknown cause. So the zero of these shifts is unsure by about that much, and those from the blank were mostly more negative than the measured ones.", "threshold_shift_of_all_cells_V": {"mean": -1.238, "standard_error": 0.077, "cells": 121, "mean_from_the_stack_with_no_layer": -0.966}, "r2SCAN": {"vacuum_step_hafnia_less_silica_eV": -0.372, "slab_gap_eV": 3.76, "highest_filled_state_shares": {"O": 0.94, "Si": 0.01, "Hf": 0.0, "Na": 0.02, "Sn": 0.03}, "lowest_empty_state_shares": {"O": 0.61, "Si": 0.09, "Hf": 0.05, "Na": 0.09, "Sn": 0.16}, "threshold_shift_V": -1.33, "largest_force_left_eV_per_angstrom": 0.053, "dopants": {"Na": {"effective_coordination_number": 4.54, "oxygen_bond_angstrom": 2.358, "share_of_its_oxygens_on_Si": 0.52, "share_of_its_oxygens_on_Hf": 0.56}, "Sn": {"effective_coordination_number": 4.43, "oxygen_bond_angstrom": 1.985, "share_of_its_oxygens_on_Si": 0.44, "share_of_its_oxygens_on_Hf": 0.44}}, "Si_O_Si_bridges": 44, "oxygens_on_one_Si": 9, "O_O_bonds": 0}, "structure_from_the_learned_potentials": {"cell_angstrom": [10.5, 10.5, 28.0], "elements": "O O O O O Si Si Si Si O Si Si O O O O O O O O Si Si O O Si Si O O O O Si O O Si Si O O Si O O Si Si Si Si O Si O O O O O O Si Si O O O Si O O O O O Si O O O O O Si O O Hf O Hf Hf Hf Hf O O O O O O O O O O O Hf O O O O O O O O O O O O O O Hf Hf Hf O O O O O Hf Hf Hf O O O O O Hf Hf Hf Hf Hf Hf O Hf O Hf Hf O O O O O Hf Hf O O Hf O O O Na Na O O Na Na O Na O O Sn O Na Sn O", "tags": "011010011110010011100101011000111100001111111011100001110000000000111001221111211121211221222121121212211212212121211212122122221122111121222112111111111111111", "positions_angstrom": [[1.5, 6.109, 8.372], [10.089, 2.114, 11.727], [0.07, 10.08, 11.577], [9.453, 1.032, 5.045], [9.926, 7.564, 11.793], [4.208, 8.184, 6.05], [9.647, 2.476, 5.84], [8.868, 6.29, 11.213], [0.532, 8.525, 11.134], [3.581, 9.382, 10.104], [7.671, 4.244, 9.344], [3.072, 6.487, 8.239], [7.533, 4.379, 7.742], [9.532, 4.888, 11.887], [8.498, 3.562, 5.427], [2.8, 2.696, 7.364], [2.178, 1.557, 9.623], [1.144, 3.793, 10.575], [4.739, 7.778, 11.872], [9.347, 2.106, 7.403], [7.524, 4.675, 6.155], [10.08, 3.652, 11.002], [7.769, 8.031, 7.484], [3.856, 3.381, 10.466], [6.704, 9.218, 7.514], [0.208, 7.015, 8.723], [7.645, 7.044, 12.142], [3.265, 4.152, 5.28], [8.193, 6.123, 5.771], [9.105, 8.671, 5.244], [2.392, 2.739, 10.735], [5.914, 2.461, 12.1], [9.222, 0.582, 9.549], [6.439, 0.919, 12.118], [9.963, 10.041, 5.557], [0.976, 9.902, 5.037], [5.645, 8.907, 6.329], [2.952, 1.328, 8.229], [5.652, 0.257, 10.883], [2.43, 2.12, 12.198], [7.83, 4.288, 15.441], [3.478, 7.963, 10.924], [9.457, 0.713, 11.126], [5.358, 3.612, 11.058], [9.736, 6.25, 9.712], [2.338, 2.895, 5.808], [8.036, 0.554, 11.887], [3.588, 6.778, 9.766], [7.576, 5.584, 10.23], [3.351, 7.867, 7.404], [0.69, 3.065, 5.676], [9.98, 10.101, 7.179], [4.397, 5.188, 5.918], [4.884, 10.172, 9.615], [5.914, 9.1, 8.929], [7.217, 5.251, 14.341], [5.934, 4.643, 5.715], [2.359, 10.478, 5.652], [3.961, 5.355, 7.487], [3.424, 9.337, 5.23], [2.252, 0.192, 7.284], [2.692, 1.472, 5.058], [4.458, 0.77, 8.493], [8.807, 7.499, 6.377], [10.143, 7.243, 7.24], [4.354, 6.725, 5.303], [0.585, 8.409, 9.506], [9.014, 3.431, 9.786], [6.313, 3.46, 9.766], [9.003, 0.622, 7.96], [7.481, 0.161, 7.531], [2.023, 8.132, 11.671], [3.904, 4.962, 22.534], [5.054, 3.211, 22.959], [7.992, 8.325, 18.817], [6.867, 0.954, 15.433], [2.088, 8.563, 18.529], [10.007, 10.227, 16.436], [10.304, 3.221, 22.963], [9.133, 6.711, 18.375], [3.245, 10.26, 17.813], [1.595, 3.238, 19.334], [2.612, 3.219, 22.91], [5.265, 4.914, 11.987], [5.375, 4.963, 21.145], [9.37, 4.604, 15.878], [6.759, 8.287, 17.291], [5.374, 8.464, 21.142], [10.301, 10.22, 22.958], [3.582, 1.113, 16.201], [7.859, 10.218, 22.908], [7.901, 8.468, 20.951], [5.375, 1.466, 21.14], [9.623, 1.635, 16.976], [2.61, 10.216, 22.905], [4.12, 2.017, 18.293], [8.988, 10.118, 18.388], [2.654, 1.471, 20.95], [7.035, 4.604, 16.935], [2.652, 8.47, 20.946], [9.272, 3.437, 18.673], [5.051, 10.215, 22.955], [5.049, 6.713, 22.957], [4.269, 4.819, 17.986], [5.5, 3.286, 17.663], [1.24, 10.221, 21.432], [2.335, 1.407, 18.892], [7.903, 4.967, 20.953], [10.3, 6.717, 22.959], [0.161, 10.423, 14.551], [7.858, 6.721, 22.908], [6.767, 6.632, 19.385], [6.493, 3.215, 21.433], [8.329, 1.63, 18.724], [1.243, 3.221, 21.434], [1.27, 10.257, 19.374], [0.764, 8.713, 17.035], [7.904, 1.47, 20.952], [6.445, 10.001, 19.328], [7.861, 3.218, 22.91], [2.464, 4.985, 18.736], [3.902, 8.464, 22.531], [9.152, 8.468, 22.536], [8.066, 5.083, 18.813], [6.489, 6.715, 21.434], [9.156, 4.967, 22.537], [2.608, 6.72, 22.901], [3.907, 1.464, 22.534], [1.546, 6.718, 19.24], [1.204, 1.321, 13.631], [6.491, 10.216, 21.433], [0.124, 8.47, 21.146], [4.906, 2.551, 15.773], [6.727, 3.293, 19.311], [1.387, 4.752, 17.099], [7.664, 2.728, 15.001], [9.156, 1.47, 22.537], [5.219, 9.346, 17.889], [0.126, 1.474, 21.146], [2.653, 4.965, 20.948], [1.238, 6.719, 21.43], [5.189, 10.333, 16.096], [6.12, 0.364, 13.576], [0.124, 4.969, 21.144], [6.034, 7.087, 10.047], [4.441, 9.198, 13.922], [1.719, 1.746, 16.964], [6.873, 1.585, 17.401], [4.218, 3.065, 13.654], [8.665, 8.93, 13.416], [0.848, 2.874, 14.647], [5.401, 6.471, 16.658], [8.237, 10.047, 15.536], [3.911, 7.851, 18.061], [0.238, 3.251, 16.524], [5.088, 7.185, 14.584], [0.028, 6.522, 16.632], [6.024, 6.384, 13.144], [2.917, 0.691, 14.423]]}, "structure_after_r2SCAN": {"cell_angstrom": [10.5, 10.5, 28.0], "elements": "O O O O O Si Si Si Si O Si Si O O O O O O O O Si Si O O Si Si O O O O Si O O Si Si O O Si O O Si Si Si Si O Si O O O O O O Si Si O O O Si O O O O O Si O O O O O Si O O Hf O Hf Hf Hf Hf O O O O O O O O O O O Hf O O O O O O O O O O O O O O Hf Hf Hf O O O O O Hf Hf Hf O O O O O Hf Hf Hf Hf Hf Hf O Hf O Hf Hf O O O O O Hf Hf O O Hf O O O Na Na O O Na Na O Na O O Sn O Na Sn O", "tags": "011010011110010011100101011000111100001111111011100001110000000000111001221111211121211221222121121212211212212121211212122122221122111121222112111111111111111", "positions_angstrom": [[1.5, 6.109, 8.372], [9.907, 2.047, 11.716], [0.04, 10.053, 11.612], [9.453, 1.032, 5.045], [9.817, 7.562, 11.732], [4.208, 8.184, 6.05], [9.647, 2.476, 5.84], [8.872, 6.185, 11.222], [0.468, 8.49, 11.103], [3.523, 9.367, 10.067], [7.662, 4.208, 9.344], [3.072, 6.487, 8.239], [7.533, 4.379, 7.742], [9.545, 4.809, 11.899], [8.498, 3.562, 5.427], [2.8, 2.696, 7.364], [2.139, 1.496, 9.599], [1.161, 3.637, 10.718], [4.634, 7.782, 11.913], [9.347, 2.106, 7.403], [7.524, 4.675, 6.155], [10.063, 3.558, 11.018], [7.769, 8.031, 7.484], [3.858, 3.102, 10.723], [6.704, 9.218, 7.514], [0.192, 6.982, 8.724], [7.68, 6.759, 12.325], [3.265, 4.152, 5.28], [8.193, 6.123, 5.771], [9.105, 8.671, 5.244], [2.345, 2.507, 10.862], [6.004, 2.324, 12.182], [9.174, 0.52, 9.554], [6.403, 0.738, 12.135], [9.963, 10.041, 5.557], [0.976, 9.902, 5.037], [5.645, 8.907, 6.329], [2.952, 1.328, 8.229], [5.626, 0.239, 10.829], [2.244, 1.698, 12.227], [7.686, 3.597, 15.527], [3.428, 7.966, 10.929], [9.364, 0.64, 11.134], [5.398, 3.442, 11.127], [9.794, 6.161, 9.736], [2.338, 2.895, 5.808], [7.985, 0.322, 11.917], [3.562, 6.774, 9.768], [7.595, 5.579, 10.193], [3.351, 7.867, 7.404], [0.69, 3.065, 5.676], [9.98, 10.101, 7.179], [4.397, 5.188, 5.918], [4.847, 10.126, 9.586], [5.89, 9.059, 8.914], [7.221, 4.624, 14.402], [5.934, 4.643, 5.715], [2.359, 10.478, 5.652], [3.961, 5.355, 7.487], [3.424, 9.337, 5.23], [2.252, 0.192, 7.284], [2.692, 1.472, 5.058], [4.458, 0.77, 8.493], [8.807, 7.499, 6.377], [10.143, 7.243, 7.24], [4.354, 6.725, 5.303], [0.506, 8.409, 9.482], [9.034, 3.425, 9.753], [6.336, 3.37, 9.8], [9.003, 0.622, 7.96], [7.481, 0.161, 7.531], [1.944, 8.109, 11.648], [3.656, 4.182, 22.549], [4.806, 2.431, 22.974], [7.723, 7.555, 18.832], [6.662, 0.318, 15.451], [1.851, 7.797, 18.519], [9.769, 9.481, 16.455], [10.056, 2.441, 22.978], [8.894, 5.963, 18.41], [2.976, 9.481, 17.71], [1.396, 2.453, 19.344], [2.364, 2.439, 22.925], [5.37, 4.845, 11.876], [5.127, 4.182, 21.16], [9.201, 3.869, 16.034], [6.518, 7.518, 17.278], [5.126, 7.684, 21.158], [10.053, 9.44, 22.973], [3.407, 0.39, 16.198], [7.611, 9.438, 22.923], [7.653, 7.688, 20.966], [5.127, 0.685, 21.155], [9.538, 0.873, 17.086], [2.361, 9.436, 22.92], [4.012, 1.128, 18.319], [8.731, 9.345, 18.379], [2.405, 0.691, 20.965], [6.808, 3.869, 16.96], [2.404, 7.689, 20.961], [9.048, 2.679, 18.759], [4.803, 9.434, 22.97], [4.801, 5.932, 22.973], [4.038, 4.006, 18.041], [5.295, 2.513, 17.714], [0.992, 9.44, 21.447], [2.174, 0.638, 18.897], [7.654, 4.186, 20.968], [10.052, 5.937, 22.974], [0.026, 9.782, 14.6], [7.609, 5.941, 22.924], [6.522, 5.854, 19.389], [6.245, 2.435, 21.448], [8.139, 0.884, 18.784], [0.995, 2.441, 21.45], [1.081, 9.501, 19.373], [0.513, 7.954, 17.036], [7.656, 0.69, 20.967], [6.158, 9.197, 19.326], [7.613, 2.438, 22.925], [2.233, 4.224, 18.774], [3.654, 7.684, 22.546], [8.904, 7.687, 22.551], [7.855, 4.328, 18.847], [6.241, 5.934, 21.449], [8.907, 4.187, 22.552], [2.36, 5.939, 22.916], [3.659, 0.684, 22.549], [1.307, 5.958, 19.248], [1.064, 0.654, 13.604], [6.242, 9.436, 21.448], [-0.124, 7.689, 21.161], [4.757, 1.817, 15.804], [6.506, 2.517, 19.34], [1.215, 4.02, 17.11], [7.518, 2.067, 15.026], [8.908, 0.69, 22.552], [4.987, 8.589, 17.836], [-0.123, 0.693, 21.162], [2.405, 4.184, 20.963], [0.99, 5.938, 21.445], [5.018, 9.622, 16.051], [5.933, 0.073, 13.506], [-0.125, 4.188, 21.159], [5.943, 6.964, 10.288], [4.339, 8.643, 13.942], [1.633, 1.121, 16.969], [6.738, 0.867, 17.411], [4.1, 2.068, 13.611], [8.635, 8.654, 13.401], [0.595, 2.156, 14.644], [5.144, 5.704, 16.737], [8.024, 9.396, 15.491], [3.68, 7.092, 18.063], [0.097, 2.502, 16.542], [5.031, 6.634, 14.648], [-0.175, 5.773, 16.667], [6.172, 5.927, 13.336], [2.789, 0.083, 14.362]]}, "run_times": ["melt and quench of 2 cells with the learned potential PET-MAD, 64 runs (159 atoms): 3,221 to 5,228 s each on 4 vCPUs (AMD EPYC, Intel Xeon).", "r²SCAN relaxation, 124 runs (159 atoms): 97 to 925 s each on 16 vCPUs (AMD EPYC, Intel Xeon).", "HSE06 single point, 4 runs (159 atoms): 355 to 766 s each on 16 vCPUs (AMD EPYC, Intel Xeon)."]}